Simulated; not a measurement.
{"formula": "CaZrSi2O7", "space_group": "C2", "property": "Raman spectrum", "method": {"name": "harmonic modes at Γ, from force constants, Born charges and Raman tensors by perturbation theory in r²SCAN, with Placzek's formula for a powder's areas at 532 nm and 300 K, off resonance", "program": "The DFT code, with our own scripts for the modes, their symmetries and their areas", "known_error": "In our tests on 40 insulators, half of 110 measured Raman lines were met within 1.4%, and nine in ten within 7%; the line of largest area was the one that is measured strongest in 8 of 10 crystals (whose spectra we took from memory), and no efficiency was set against a measured one."}, "notes": ["Strongest means of largest area. Widths aren't calculated, and a narrow line may stand taller.", "Only a few kinds of bond are examined in naming a mode's motion, so it may also stretch others.", "Stability away from Γ wasn't calculated.", "The remaining notes are on the crystal's structure and ground state.", "The gap in r²SCAN is typically 20 to 30% too narrow, by our tests."], "caution": "Some of these results are doubtful; see the notes after them.", "structure": {"cell": {"a": 6.855, "b": 8.675, "c": 4.69, "beta": 101.52}, "sites": [["Ca", "2a", 0, 0, 0], ["Zr", "2a", 0, 0.6084, 0], ["Si", "4c", 0.2132, 0.2858, 0.4186], ["O", "2b", 0, 0.2338, 0.5], ["O", "4c", 0.1247, 0.7929, 0.2802], ["O", "4c", 0.1909, 0.4469, 0.2366], ["O", "4c", 0.235, 0.6464, 0.7872]], "relaxed_in": "r²SCAN", "starting_structure": "a measured one from the Crystallography Open Database"}, "values": {"lines_allowed_by_symmetry": 30, "strongest_line_cm-1": 545, "strongest_line_percent_of_area": 13, "strongest_line_efficiency_1e-9_per_cm_per_sr": 17, "total_efficiency_1e-9_per_cm_per_sr": 130, "lines": [{"frequency_cm-1": 83, "symmetry": "B", "area_percent_of_strongest": 23, "kinetic_energy_and_motion": "Ca 77%"}, {"frequency_cm-1": 152, "symmetry": "B", "area_percent_of_strongest": 10, "kinetic_energy_and_motion": "O 70%, Zr 15%"}, {"frequency_cm-1": 152, "symmetry": "A", "area_percent_of_strongest": 30, "kinetic_energy_and_motion": "O 87%; bends Si₂O₇ groups"}, {"frequency_cm-1": 185, "symmetry": "A", "area_percent_of_strongest": 57, "kinetic_energy_and_motion": "O 61%, Ca 24%"}, {"frequency_cm-1": 202, "symmetry": "B", "area_percent_of_strongest": 11, "kinetic_energy_and_motion": "O 81%; turns Si₂O₇ groups"}, {"frequency_cm-1": 209, "symmetry": "B", "area_percent_of_strongest": 8, "kinetic_energy_and_motion": "O 52%, Ca 36%"}, {"frequency_cm-1": 235, "symmetry": "A", "area_percent_of_strongest": 11, "kinetic_energy_and_motion": "O 58%, Zr 33%"}, {"frequency_cm-1": 260, "symmetry": "B", "area_percent_of_strongest": 17, "kinetic_energy_and_motion": "Zr 47%, O 36%"}, {"frequency_cm-1": 287, "symmetry": "B", "area_percent_of_strongest": 8, "kinetic_energy_and_motion": "O 54%, Zr 29%"}, {"frequency_cm-1": 302, "symmetry": "A", "area_percent_of_strongest": 14, "kinetic_energy_and_motion": "O 54%, Ca 38%"}, {"frequency_cm-1": 342, "symmetry": "A", "area_percent_of_strongest": 14, "kinetic_energy_and_motion": "O 67%, Zr 17%; stretches Zr–O"}, {"frequency_cm-1": 364, "symmetry": "B", "area_percent_of_strongest": 18, "kinetic_energy_and_motion": "O 88%; bends Si₂O₇ groups"}, {"frequency_cm-1": 365, "symmetry": "A", "area_percent_of_strongest": 13, "kinetic_energy_and_motion": "O 87%; bends Si₂O₇ groups"}, {"frequency_cm-1": 373, "symmetry": "B", "area_percent_of_strongest": 33, "kinetic_energy_and_motion": "O 70%, Ca 20%"}, {"frequency_cm-1": 404, "symmetry": "B", "area_percent_of_strongest": 33, "kinetic_energy_and_motion": "O 68%, Si 27%; bends Si₂O₇ groups"}, {"frequency_cm-1": 430, "symmetry": "A", "area_percent_of_strongest": 93, "kinetic_energy_and_motion": "O 93%; bends Si₂O₇ groups"}, {"frequency_cm-1": 454, "symmetry": "B", "area_percent_of_strongest": 15, "kinetic_energy_and_motion": "O 74%, Si 18%; bends Si₂O₇ groups"}, {"frequency_cm-1": 488, "symmetry": "A", "area_percent_of_strongest": 9, "kinetic_energy_and_motion": "O 59%, Si 36%; bends Si₂O₇ groups"}, {"frequency_cm-1": 501, "symmetry": "B", "area_percent_of_strongest": 8, "kinetic_energy_and_motion": "O 61%, Si 31%; bends Si₂O₇ groups"}, {"frequency_cm-1": 530, "symmetry": "A", "area_percent_of_strongest": 26, "kinetic_energy_and_motion": "O 57%, Si 40%; bends Si₂O₇ groups"}, {"frequency_cm-1": 545, "symmetry": "A", "area_percent_of_strongest": 100, "kinetic_energy_and_motion": "O 94%; bends Si₂O₇ groups"}, {"frequency_cm-1": 574, "symmetry": "B", "area_percent_of_strongest": 11, "kinetic_energy_and_motion": "O 69%, Si 24%; bends Si₂O₇ groups"}, {"frequency_cm-1": 673, "symmetry": "A", "area_percent_of_strongest": 9, "kinetic_energy_and_motion": "Si 61%, O 39%; stretches Si–O symmetrically"}, {"frequency_cm-1": 860, "symmetry": "B", "area_percent_of_strongest": 13, "kinetic_energy_and_motion": "O 85%; stretches Si–O"}, {"frequency_cm-1": 885, "symmetry": "A", "area_percent_of_strongest": 43, "kinetic_energy_and_motion": "O 62%, Si 38%; stretches Si–O antisymmetrically"}, {"frequency_cm-1": 910, "symmetry": "B", "area_percent_of_strongest": 72, "kinetic_energy_and_motion": "O 61%, Si 39%; stretches Si–O antisymmetrically"}, {"frequency_cm-1": 920, "symmetry": "B", "area_percent_of_strongest": 16, "kinetic_energy_and_motion": "O 59%, Si 41%; stretches Si–O antisymmetrically"}, {"frequency_cm-1": 938, "symmetry": "A", "area_percent_of_strongest": 31, "kinetic_energy_and_motion": "O 66%, Si 34%; stretches Si–O antisymmetrically"}, {"frequency_cm-1": 972, "symmetry": "A", "area_percent_of_strongest": 22, "kinetic_energy_and_motion": "O 79%, Si 21%; stretches Si–O"}, {"frequency_cm-1": 1038, "symmetry": "B", "area_percent_of_strongest": 3, "kinetic_energy_and_motion": "O 87%; stretches Si–O antisymmetrically"}], "optical_modes_by_where_symmetry_allows_them": {"Raman and infrared": "14A + 16B"}, "mean_electronic_permittivity": 3.17}, "ground_state": {"method": "r²SCAN", "program": "dft", "energy_above_hull_meV_per_atom": 9, "magnetic_order": "none"}, "notes_on_the_results": {"notes": ["The line at 430 cm⁻¹ is 93% as strong as the strongest, so a small error could make them change places.", "In the vibration at 545 cm⁻¹, with the largest move of an atom taken as 0.1 Å, the first-order changes of length include −0.01 to +0.02 Å for Si–O (1.61 to 1.65 Å long, and changing most at 1.63), +0.02 to +0.06 Å for Zr–O (2.08 to 2.14 Å long, and changing most at 2.08) and −0.09 to −0.03 Å for Ca–O (2.28 to 2.62 Å long, and changing most at 2.28).", "Polar modes are given at their transverse frequencies, with only the Raman area that is scattered within about 15 cm⁻¹ of those. Their longitudinal and oblique waves scatter at other frequencies, up to 1103 cm⁻¹, and are left out of the lines, the total and the shares."]}, "run_times": {"this_property": ["r²SCAN DFPT Γ-point phonons, permittivity and Born charges with their ground state (11 atoms, 75 k-points, further k-points of its own for the field's response): 24 s on 16 vCPUs (AMD EPYC).", "r²SCAN DFPT Raman tensors and χ⁽²⁾ with their ground state (11 atoms, 36 k-points, 4×4×4 k-mesh for the density and further k-points of its own for the field's response): 36 s on 16 vCPUs (AMD EPYC).", "Together these used 16 vCPU-minutes."]}}